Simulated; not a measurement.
{"formula": "ZrNi3Ga2", "space_group": "P6_3/mmc", "property": "plasma frequency and Fermi velocity", "method": {"name": "r²SCAN", "program": "The DFT code and BoltzTraP2 26.3.1", "known_error": "In our tests on 28 metals, its plasma frequencies missed the measured ones by 13% in the median and were mostly too high, most of all in the magnets Fe and FeSn, at 1.7 and 2.6 times the measured."}, "notes": ["BoltzTraP2 interpolated the bands from 412 irreducible k-points. The sums over the Fermi surface are at 300 K, without spin–orbit coupling. The plasma frequency is Drude's, unscreened. All electrons are taken to have one mean free path λ, which isn't calculated. Correlations that make electrons heavier are left out.", "These are the figures of the magnetic order that is given, and can change much with that order."], "caution": "The crystal's structure or ground state is in some doubt; see the notes after the results.", "structure": {"cell": {"a": 4.044, "c": 11.487}, "sites": [["Zr", "2b", 0, 0, 0.25], ["Ni", "2a", 0, 0, 0], ["Ni", "4f", "1/3", "2/3", 0.1334], ["Ga", "4f", "1/3", "2/3", 0.5815]], "relaxed_in": "r²SCAN", "starting_structure": "a calculated one from the Open Quantum Materials Database"}, "values": {"plasma_frequency_eV": 3.58, "rms_fermi_velocity_1e5_m_per_s": 3.57, "resistivity_times_mean_free_path_1e-16_ohm_m2": 15.3, "lowest_plasma_frequency_eV": 2.04, "highest_plasma_frequency_eV": 4.14, "resistivity_times_mean_free_path_along_best_axis_1e-16_ohm_m2": 12.1, "resistivity_times_mean_free_path_along_worst_axis_1e-16_ohm_m2": 32.0}, "ground_state": {"method": "r²SCAN", "program": "dft", "energy_above_hull_meV_per_atom": 1, "magnetic_order": "antiferromagnetic", "kind_of_order_is_decided_in_this_method": false}, "notes_on_the_results": {"notes": ["The plasma frequency is 4.14 eV in the ab plane and 2.04 along c, with a root mean square of 3.58. On their own k-mesh, these sums have 0.52 states per eV and atom at the Fermi level.", "The resistivity times λ is 12.1 × 10⁻¹⁶ Ω m² in the ab plane and 32.0 along c, with a harmonic mean of 15.3.", "The remaining notes are on the crystal's structure and ground state.", "The magnetic order is undecided, since the lowest states are too close to rank with confidence. Only some starts reach its moments, and DFT often gives such a metal moments that the real one lacks, so this one's may not be real."]}, "run_times": {"this_property": ["r²SCAN single point with band energies, 5 runs (12 atoms, 720 k-points, spin-polarised): from 21 s (bands at 69 k-points) to 54 s (bands at 320 k-points) on 16 vCPUs (AMD EPYC), summing to 3.0 min.", "BoltzTraP2, band interpolation and Boltzmann transport, 3 runs (12 atoms, 18 bands): from 7 s (69 irreducible k-points) to 9 s (412 irreducible k-points) on 4 vCPUs (AMD EPYC), summing to 23 s.", "Together these used 49 vCPU-minutes."]}}